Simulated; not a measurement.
{"material": "amorphous SiO₂/largely crystalline HfO₂ with an oxide layer of 75% W and 25% Na", "family": "dipole layers between amorphous silica and largely crystalline hafnia", "design": {"dopant": "W", "codopant": "Na", "share": 25}, "added_cations_1e14_per_cm2": {"Na": 1.81, "W": 5.44}, "method": "Learned potentials made this structure. NEP89 quenched the two films, and PET-MAD relaxed them, and then, with every mass set to 25 u, melted the middle of the stack at 5000 K, held it at 3200 K for 4.5 ps, cooled it to 1400 K in 9 ps and then to 100 K, and relaxed it. r²SCAN at 500 eV (PAW, Γ point, dipole correction) then relaxed it for up to 12 steps, towards 0.12 eV/Å. Atoms tagged 0 stayed where the potentials put them, and those tagged 2 moved as one body. The undoped stacks' and crystalline oxides' values were calculated beforehand in the DFT code, with the same PAW files. A threshold shift is the vacuum step of a blank, which is the same stack with a layer of HfO₂, less this stack's.", "check_against_measurements": "This method missed its check: for six elements, differences between mean shifts were 0.32 V off, where 0.25 was allowed and predicting no change gives 0.44. That supports a large change's direction, and not its size. The other quantities are unchecked. No measured shift was compared for Na. No measured shift was compared for W.", "limits": "There is no silicon channel, gate metal or fixed charge, and the layer was put at the interface by hand. The potentials have no explicit long-range electrostatics. PET-MAD's energies favour large dipoles more than r²SCAN's do, so it probably exaggerates differences between layers. The slab's free faces can set its gap. The melt's height is fixed by an assumed volume for each oxide, which the added thickness mostly repeats.", "note": "This is one small glass. Its step scatters from glass to glass by 0.6 to 1.2 V, depending on the layer, so only the mean of many is a prediction. A state's shares are as the DFT code divides it among the atoms, and another division would give other shares.", "zero_of_the_shifts": "The blank only adds HfO₂ to HfO₂, which should shift nothing, yet its vacuum step lies 0.26 ± 0.05 V from that of the stack with no layer, for an unknown cause. So the zero of these shifts is unsure by about that much, and those from the blank were mostly more negative than the measured ones.", "threshold_shift_of_all_cells_V": {"mean": -0.614, "standard_error": 0.08, "cells": 126, "mean_from_the_stack_with_no_layer": -0.355}, "r2SCAN": {"vacuum_step_hafnia_less_silica_eV": -1.124, "slab_gap_eV": 3.246, "highest_filled_state_shares": {"O": 0.95, "Si": 0.0, "Hf": 0.05, "W": 0.0, "Na": 0.0}, "lowest_empty_state_shares": {"O": 0.4, "Si": 0.0, "Hf": 0.02, "W": 0.59, "Na": 0.0}, "threshold_shift_V": 0.328, "largest_force_left_eV_per_angstrom": 0.121, "dopants": {"Na": {"effective_coordination_number": 3.82, "oxygen_bond_angstrom": 2.345, "share_of_its_oxygens_on_Si": 0.14, "share_of_its_oxygens_on_Hf": 0.29}, "W": {"effective_coordination_number": 4.11, "oxygen_bond_angstrom": 1.805, "share_of_its_oxygens_on_Si": 0.0, "share_of_its_oxygens_on_Hf": 0.43}}, "Si_O_Si_bridges": 48, "oxygens_on_one_Si": 0, "O_O_bonds": 0}, "structure_from_the_learned_potentials": {"cell_angstrom": [10.5, 10.5, 30.0], "elements": "O Si O O Si O O O Si O O O Si Si O O Si O O Si Si Si O O O O O O O Si Si O O Si O Si Si O Si O O O O O O O Si O O Si O Si O Si O Si O O O Si O O O Si O O Si Si O O O O O O Hf O O Hf O Hf O Hf O O Hf O O O O O O Hf O O Hf Hf O O Hf O Hf O O O O O O Hf Hf Hf O Hf O Hf Hf O Hf O O O O Hf O O O Hf Hf O O Hf O O O Hf O O Hf O O O Hf O O O O O O W O O O Na O O W O W O O O W O O O Na O O O O W W", "tags": "111010011110011110000000011011011100110100001000111110100110100100001011222122221211212122112121111122112111112221121122112212211222121112221221111111111111111111111111111", "positions_angstrom": [[0.391, 8.39, 12.355], [9.708, 9.443, 11.963], [5.978, 6.19, 9.044], [5.727, 4.44, 7.27], [4.111, 8.179, 11.631], [9.86, 3.636, 5.871], [4.069, 10.345, 7.609], [7.531, 7.871, 10.383], [0.706, 1.548, 11.814], [6.858, 3.902, 9.657], [5.617, 8.0, 12.284], [3.89, 1.062, 5.267], [5.192, 7.603, 6.055], [6.152, 1.177, 10.828], [0.978, 4.635, 9.903], [3.24, 5.718, 9.046], [1.639, 5.956, 9.18], [2.062, 2.992, 5.619], [9.553, 6.292, 6.029], [6.739, 4.906, 8.428], [4.602, 10.347, 6.064], [10.162, 10.208, 6.496], [0.714, 2.523, 7.807], [4.682, 3.587, 5.182], [3.867, 2.398, 7.525], [8.275, 8.979, 12.619], [2.235, 1.298, 12.229], [0.279, 1.008, 5.699], [8.933, 2.342, 9.098], [8.502, 8.648, 9.328], [3.622, 2.554, 5.906], [1.316, 7.185, 10.2], [4.852, 1.547, 11.732], [6.96, 8.706, 11.668], [6.201, 0.14, 6.232], [4.479, 6.776, 8.898], [1.315, 7.174, 11.829], [0.587, 1.442, 10.214], [4.22, 1.172, 8.551], [3.202, 0.969, 9.793], [7.399, 4.626, 5.294], [4.439, 8.884, 5.357], [8.222, 4.952, 7.742], [5.248, 6.187, 5.26], [5.689, 1.344, 9.255], [1.017, 6.368, 7.736], [5.783, 4.693, 5.678], [9.318, 7.638, 8.364], [0.585, 5.733, 12.247], [0.167, 4.444, 11.31], [3.631, 9.7, 11.778], [3.48, 0.751, 11.39], [10.181, 0.44, 12.423], [8.778, 4.847, 6.195], [6.503, 10.138, 11.091], [7.301, 9.563, 6.734], [8.658, 9.953, 5.955], [0.467, 3.117, 12.211], [2.894, 7.273, 12.266], [10.303, 7.266, 7.12], [7.455, 2.055, 11.237], [10.142, 0.188, 8.051], [4.367, 7.405, 7.425], [8.14, 3.149, 10.256], [7.586, 9.566, 8.337], [0.325, 8.695, 6.466], [10.347, 1.604, 8.818], [0.586, 2.57, 6.191], [9.086, 4.262, 10.972], [6.732, 8.081, 6.332], [9.494, 9.47, 10.338], [4.277, 7.88, 10.049], [8.763, 9.368, 22.803], [5.264, 6.645, 23.002], [1.765, 8.119, 24.388], [3.503, 7.938, 20.915], [3.506, 1.724, 24.812], [0.011, 0.283, 23.282], [5.257, 4.116, 22.806], [0.011, 5.532, 23.289], [6.936, 7.965, 20.535], [5.266, 8.118, 24.393], [9.546, 2.245, 14.961], [2.947, 8.73, 16.661], [7.012, 0.281, 23.289], [0.312, 6.238, 17.337], [7.01, 1.721, 24.817], [0.295, 1.404, 17.398], [0.014, 9.414, 24.755], [1.762, 6.645, 23.0], [5.319, 10.407, 19.125], [8.787, 3.798, 20.728], [1.76, 1.395, 22.996], [6.912, 1.365, 17.334], [8.758, 2.868, 24.393], [1.722, 9.046, 20.678], [3.605, 0.006, 21.13], [8.784, 2.318, 19.245], [6.964, 1.363, 19.424], [1.84, 2.486, 19.193], [1.758, 2.867, 24.389], [7.017, 9.415, 24.765], [1.734, 7.716, 19.051], [7.064, 10.492, 21.063], [3.513, 6.975, 24.812], [6.994, 2.756, 20.945], [8.813, 0.061, 16.147], [5.256, 3.908, 20.706], [0.13, 1.327, 19.451], [3.443, 6.467, 19.416], [0.01, 1.72, 24.813], [3.512, 5.532, 23.287], [8.763, 6.645, 23.001], [3.488, 1.331, 19.503], [1.804, 3.84, 20.755], [8.761, 1.398, 23.0], [0.06, 6.398, 19.434], [10.44, 7.943, 20.843], [3.516, 9.417, 24.764], [0.015, 6.972, 24.816], [1.766, 5.218, 19.326], [8.744, 9.116, 20.628], [5.269, 9.366, 22.807], [5.262, 1.394, 23.003], [7.048, 5.264, 21.116], [8.765, 8.119, 24.39], [7.011, 5.53, 23.29], [10.493, 5.235, 21.169], [6.773, 1.388, 14.537], [3.511, 0.281, 23.286], [7.001, 4.163, 24.767], [1.768, 9.366, 22.802], [8.346, 5.794, 14.622], [5.258, 2.869, 24.392], [4.716, 8.094, 18.703], [10.375, 10.483, 21.078], [5.196, 9.092, 20.675], [8.752, 4.118, 22.809], [7.016, 6.971, 24.818], [1.758, 4.116, 22.806], [7.116, 6.334, 19.303], [0.004, 4.163, 24.763], [3.507, 4.166, 24.764], [8.868, 7.788, 18.822], [5.26, 5.415, 19.268], [0.061, 2.718, 20.965], [1.65, 3.36, 15.581], [4.383, 9.571, 17.424], [6.93, 6.118, 17.285], [1.779, 10.472, 19.333], [8.755, 10.262, 18.876], [3.638, 4.377, 15.903], [8.15, 8.073, 16.259], [5.609, 9.539, 16.254], [7.838, 1.656, 15.824], [7.737, 3.544, 16.217], [7.149, 5.204, 15.738], [3.545, 2.749, 21.028], [1.477, 0.577, 14.913], [5.601, 5.016, 14.97], [0.699, 1.874, 15.714], [0.31, 8.756, 16.877], [3.528, 5.265, 21.157], [3.675, 0.745, 17.463], [0.07, 5.096, 14.576], [1.621, 6.76, 15.009], [5.233, 2.49, 19.189], [3.094, 6.179, 17.286], [8.805, 5.2, 19.231], [1.718, 7.199, 16.67], [9.104, 9.068, 17.24]]}, "structure_after_r2SCAN": {"cell_angstrom": [10.5, 10.5, 30.0], "elements": "O Si O O Si O O O Si O O O Si Si O O Si O O Si Si Si O O O O O O O Si Si O O Si O Si Si O Si O O O O O O O Si O O Si O Si O Si O Si O O O Si O O O Si O O Si Si O O O O O O Hf O O Hf O Hf O Hf O O Hf O O O O O O Hf O O Hf Hf O O Hf O Hf O O O O O O Hf Hf Hf O Hf O Hf Hf O Hf O O O O Hf O O O Hf Hf O O Hf O O O Hf O O Hf O O O Hf O O O O O O W O O O Na O O W O W O O O W O O O Na O O O O W W", "tags": "111010011110011110000000011011011100110100001000111110100110100100001011222122221211212122112121111122112111112221121122112212211222121112221221111111111111111111111111111", "positions_angstrom": [[0.39, 8.43, 12.322], [9.694, 9.475, 11.941], [5.979, 6.19, 9.04], [5.727, 4.44, 7.27], [4.113, 8.176, 11.632], [9.86, 3.636, 5.871], [4.069, 10.345, 7.609], [7.534, 7.86, 10.383], [0.708, 1.566, 11.83], [6.86, 3.905, 9.657], [5.615, 8.005, 12.286], [3.89, 1.062, 5.267], [5.192, 7.603, 6.055], [6.15, 1.168, 10.816], [0.968, 4.668, 9.923], [3.239, 5.718, 9.048], [1.64, 5.969, 9.181], [2.062, 2.992, 5.619], [9.553, 6.292, 6.029], [6.739, 4.906, 8.428], [4.602, 10.347, 6.064], [10.162, 10.208, 6.496], [0.714, 2.523, 7.807], [4.682, 3.587, 5.182], [3.867, 2.398, 7.525], [8.274, 8.99, 12.608], [2.234, 1.28, 12.222], [0.279, 1.008, 5.699], [8.933, 2.348, 9.096], [8.496, 8.644, 9.325], [3.622, 2.554, 5.906], [1.326, 7.218, 10.179], [4.85, 1.532, 11.721], [6.958, 8.702, 11.662], [6.201, 0.14, 6.232], [4.479, 6.776, 8.898], [1.306, 7.209, 11.802], [0.581, 1.455, 10.221], [4.22, 1.172, 8.551], [3.2, 0.966, 9.786], [7.399, 4.626, 5.294], [4.439, 8.884, 5.357], [8.222, 4.952, 7.742], [5.248, 6.187, 5.26], [5.69, 1.345, 9.245], [1.017, 6.368, 7.736], [5.783, 4.693, 5.678], [9.318, 7.638, 8.364], [0.548, 5.791, 12.244], [0.156, 4.47, 11.328], [3.616, 9.69, 11.764], [3.475, 0.742, 11.38], [10.15, 0.467, 12.406], [8.778, 4.847, 6.195], [6.501, 10.127, 11.064], [7.301, 9.563, 6.734], [8.658, 9.953, 5.955], [0.49, 3.142, 12.2], [2.884, 7.266, 12.267], [10.303, 7.266, 7.12], [7.448, 2.05, 11.228], [10.142, 0.188, 8.051], [4.367, 7.405, 7.425], [8.139, 3.15, 10.259], [7.586, 9.566, 8.337], [0.325, 8.695, 6.466], [10.347, 1.604, 8.818], [0.586, 2.57, 6.191], [9.078, 4.265, 10.984], [6.732, 8.081, 6.332], [9.481, 9.482, 10.322], [4.28, 7.874, 10.053], [8.422, 9.918, 22.714], [4.922, 7.196, 22.914], [1.423, 8.67, 24.299], [3.148, 8.488, 20.828], [3.164, 2.274, 24.723], [-0.331, 0.833, 23.193], [4.915, 4.666, 22.717], [-0.331, 6.082, 23.2], [6.598, 8.529, 20.445], [4.924, 8.669, 24.304], [8.86, 2.944, 14.905], [2.671, 9.333, 16.605], [6.67, 0.832, 23.2], [-0.051, 6.898, 17.237], [6.668, 2.271, 24.728], [-0.1, 2.198, 17.271], [-0.328, 9.965, 24.666], [1.42, 7.195, 22.911], [5.013, 10.938, 19.076], [8.437, 4.391, 20.634], [1.419, 1.946, 22.907], [6.488, 1.893, 17.299], [8.416, 3.418, 24.304], [1.38, 9.638, 20.575], [3.244, 0.554, 21.026], [8.419, 2.94, 19.146], [6.64, 1.931, 19.384], [1.502, 3.06, 19.109], [1.416, 3.417, 24.3], [6.675, 9.965, 24.676], [1.405, 8.307, 18.936], [6.738, 11.055, 20.996], [3.172, 7.525, 24.723], [6.658, 3.325, 20.893], [8.417, 0.684, 16.102], [4.915, 4.467, 20.623], [-0.233, 1.92, 19.337], [3.102, 7.02, 19.331], [-0.332, 2.27, 24.724], [3.17, 6.082, 23.198], [8.421, 7.196, 22.912], [3.14, 1.907, 19.414], [1.45, 4.406, 20.664], [8.419, 1.948, 22.911], [-0.294, 6.98, 19.332], [10.097, 8.514, 20.727], [3.174, 9.968, 24.675], [-0.327, 7.523, 24.728], [1.404, 5.808, 19.243], [8.406, 9.7, 20.534], [4.927, 9.916, 22.718], [4.92, 1.944, 22.914], [6.707, 5.834, 21.01], [8.423, 8.669, 24.301], [6.669, 6.081, 23.202], [10.14, 5.801, 21.072], [6.239, 1.58, 14.482], [3.169, 0.832, 23.197], [6.66, 4.714, 24.678], [1.426, 9.917, 22.714], [7.76, 6.27, 14.467], [4.916, 3.42, 24.303], [4.415, 8.634, 18.635], [10.05, 11.052, 20.986], [4.85, 9.628, 20.614], [8.41, 4.668, 22.72], [6.674, 7.522, 24.729], [1.416, 4.666, 22.717], [6.756, 6.915, 19.189], [-0.338, 4.714, 24.674], [3.165, 4.717, 24.675], [8.495, 8.414, 18.697], [4.912, 5.979, 19.188], [-0.293, 3.282, 20.86], [0.888, 4.293, 15.411], [4.134, 10.129, 17.373], [6.572, 6.636, 17.159], [1.424, 11.054, 19.212], [8.45, 10.88, 18.812], [2.819, 5.5, 15.102], [8.002, 8.588, 16.087], [5.378, 10.017, 16.223], [7.24, 2.173, 15.706], [6.647, 4.021, 15.792], [6.471, 5.826, 15.541], [3.196, 3.31, 20.946], [0.948, 1.547, 14.687], [4.933, 6.11, 14.784], [0.086, 2.729, 15.573], [0.029, 9.472, 16.839], [3.178, 5.819, 21.063], [3.442, 1.303, 17.393], [-0.531, 6.113, 14.675], [1.315, 7.448, 14.969], [4.903, 3.039, 19.139], [2.728, 6.769, 17.202], [8.454, 5.809, 19.13], [1.397, 7.862, 16.654], [8.789, 9.671, 17.126]]}, "run_times": ["melt and quench of 2 cells with the learned potential PET-MAD, 64 runs (171 atoms): 2,325 to 6,696 s each on 4 vCPUs (AMD EPYC, Intel Xeon).", "r²SCAN relaxation, 127 runs (171 atoms): 141 to 1,203 s each on 16 vCPUs (AMD EPYC, Intel Xeon).", "HSE06 single point, 4 runs (171 atoms): 728 to 1,085 s each on 16 vCPUs (AMD EPYC, Intel Xeon)."]}